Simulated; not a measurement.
{"property": "core-level binding energies and their shifts (XPS)", "surface": "bare Rh(111)", "species": "OH (hydroxyl radical), adsorbed whole. Its O is bonded to 3 Rh of the surface, in a hollow with no atom of the next layer beneath it.", "structure_from": "r²SCAN+rVV10 in our DFT code relaxed it, after a search with a learned potential. It's the lowest structure found in which the adsorbate stays whole, and its reactions, which may lead lower, weren't searched for. In that functional it lies at -3.10 eV from the clean slab and the free adsorbate.", "series": ["Core levels after adsorption of OHx on bare Rh(111), changing the number of H", "Core levels after adsorption of the radicals CH3, NH2, OH and F on bare Rh(111), changing the element", "Core levels after adsorption of OH on the close-packed faces of bare metals, changing the metal"], "slab": "The slab was cut from the bulk crystal, with 4 atomic layers. The lowest 2 are held at the bulk's places. Here its cell has 64 Rh, O and H in all, on 0.99 nm², which makes 1.01 of the added species per nm².", "definition": "A binding energy is the energy that takes one electron out of that atom's core shell, with the other electrons relaxed and the nuclei held, as in the main line of an X-ray photoelectron spectrum (XPS). It counts from the Fermi level. For a shift from a gas, the clean face's work function is added. A shift is this line less the other, so that a positive one is a higher binding energy. Its initial-state part is the change in the depth of the shell's Kohn–Sham level without a hole, and its final-state part is the rest, which is negative where the hole is better screened. Satellites, multiplets and vibrations are left out.", "method": "Plane-wave PAW DFT in VASP 6.6.1, in r²SCAN, RPBE and PBEsol, all on that one structure, with a cutoff of 450 eV, real-space projectors, Gaussian smearing of 0.15 eV, a Γ-centred 3×3 mesh, and the Coulomb kernel cut off across the vacuum. The PAW files are Rh, O and H. Each energy is the difference of two self-consistent total energies, with and without the hole (ΔSCF). The hole is spherical and has no spin, and the rest of the core is frozen. The runs have no spin. The electron goes to the Fermi level. Our own classical correction, for a charge and its mirror image with the calculated dipole, takes out the repulsion of the hole's periodic images. Charges are Bader's, from critic2, and count the hole's own. They're only a rough guide to a shift, since a hole makes its atom's basin swell, and the border between two atoms of one element moves easily. So a species' gain of Bader electrons overstates what the hole draws from the slab, most of all where its atom is bonded to the surface. A bond here is a distance within about 0.4 Å of the sum of two covalent radii.", "scale": "The calculation gives only differences, so each functional is made to match one measured line of each element, which no shift depends on: O 1s at 539.9 eV in H2O gas (as given by Ozaki et al., 2016); Rh 3d5/2 at 307.2 eV from the Fermi level in rhodium (as given by the X-Ray Data Booklet).", "known_errors": "Our lab check was on faces of metals, clean and with atoms or small molecules. r²SCAN missed 19 measured shifts of the substrate's own top atoms by 0.07 eV on average, or 20% of their mean size (RPBE by 0.06 eV and PBEsol by 0.06 eV), and by 0.1 at most, and had the right sign in 15 of the 15 of 0.2 eV or more. It missed 34 binding energies by 0.20 eV on average, or 0.05% (RPBE by 0.26 eV and PBEsol by 0.27 eV), and by 0.7 at most. In a change of those from one species or surface to another it missed by 0.29 eV, or 23% of the changes' mean size. That met our own marks. On the molecules by which we chose the PAW files, r²SCAN's shifts differed on average from those of all-electron PySCF, whose whole core relaxes, by 0.03 eV for O (2%; 8 molecules; 0.05 eV in the final-state part alone). No all-electron calculation has tested the frozen core of Rh. In tests on Al, Cu or Ru, a line moved by 0.02 eV on average and 0.07 at most with the holes twice as far apart, at the same coverage (6 holes, in PBEsol); by 0.01 eV on average and 0.02 at most with a finer k-mesh (6 holes, in PBEsol); by 0.04 eV on average and 0.14 at most with a cutoff of 600 eV and exact projectors (6 holes, in r²SCAN). At the top of a tall species the holes' distance moved one by 0.11 eV. No thicker slab of a metal was tested. No shift of a surface species from a free molecule was checked against measurements, and such a one also has the error of the face's vacuum level. The lines are for this coverage, and include the field of the species in the other cells. In three PBEsol tests outside metals, a quarter of the coverage moved a line by 0.14 to 0.37 eV, or 14 to 27% of the species' change to the vacuum level. A line also depends on its structure: bonds 0.02 Å shorter moved one molecule's Hf 4f by 0.22 eV.", "substrate": {"about": "Its own lines are of a hole in a supercell of 64 atoms of the bulk crystal, at the slab's calculated lattice. The scales' crystals have lattices of their own, so even a pure metal's line can differ a little from the one that sets its scale.", "binding_energy_eV": {"Rh 3d5/2": {"r²SCAN": 307.22, "RPBE": 307.22, "PBEsol": 307.22}}, "clean_face's_work_function_eV": {"r²SCAN": 5.14, "RPBE": 4.97, "PBEsol": 5.29}, "work_function_with_the_species_in_r²SCAN_eV": 4.7}, "lines": [{"line": "O 1s", "atom": "O1", "which_is": "O in OH, bonded to H, and to 3 Rh of the surface", "atoms_like_it_with_itself": 1, "bond_lengths_ang": {"H": [0.96], "surface Rh": [2.12, 2.14, 2.14]}, "height_over_the_clean_face's_outermost_heavy_atom_ang": 1.5, "binding_energy_eV": {"r²SCAN": 531.28, "RPBE": 531.31, "PBEsol": 531.46}, "shifts": [{"from": "free H2O's O bonded to 2 H", "eV": {"r²SCAN": -3.49, "RPBE": -3.62, "PBEsol": -3.15}, "initial-state_part_in_r²SCAN_eV": 1.89, "final-state_part_in_r²SCAN_eV": -5.38}], "in_r²SCAN": {"bader_charge_without_and_with_the_hole_e": [-1.15, null], "species'_gain_of_bader_electrons_with_the_hole": 0.53, "correction_for_the_hole's_images_already_included_eV": -0.01}}, {"line": "Rh 3d5/2", "atom": "Rh2", "which_is": "surface Rh bonded to 9 Rh, and to O of the species", "atoms_like_it_with_itself": 3, "bond_lengths_ang": {"Rh": "2.61 to 2.76", "species O": [2.14]}, "height_over_the_clean_face's_outermost_heavy_atom_ang": 0.0, "binding_energy_eV": {"r²SCAN": 306.91, "RPBE": 306.9, "PBEsol": 306.91}, "shifts": [{"from": "the substrate's own line", "eV": {"r²SCAN": -0.31, "RPBE": -0.32, "PBEsol": -0.31}, "initial-state_part_in_r²SCAN_eV": -0.34, "final-state_part_in_r²SCAN_eV": 0.03}], "in_r²SCAN": {"bader_charge_without_and_with_the_hole_e": [0.12, 0.0], "correction_for_the_hole's_images_already_included_eV": 0.0}}], "agreement_of_the_functionals": {"shifts_whose_sign_they_agree_on": 2, "shifts_whose_sign_they_disagree_on": 0, "their_mean_span": "0.24 eV, or 13% of the shifts' mean size"}, "clean_face's_top_atoms'_binding_energies_in_r²SCAN_eV": ["Rh bonded to 9 Rh, 0.0 Å deep: 306.79", "Rh bonded to 12 Rh, 2.2 Å deep: 307.41"], "structure": {"about": "In Å, with z along the outward normal. The atoms with lines are numbered, and the rest of the species and the slab's nearest atoms follow.", "cell_ang": [[10.714, 0.0, 0.0], [-5.357, 9.279, 0.0], [0.0, 0.0, 19.0]], "atoms": ["O1 0.00 0.00 0.00", "Rh2 1.39 0.79 -1.42", "H -0.01 0.01 0.96", "Rh -1.37 0.79 -1.42", "Rh 0.01 -1.60 -1.42", "Rh 2.67 1.53 -3.57", "Rh 4.04 0.77 -1.46", "Rh 2.70 3.09 -1.46", "Rh 0.01 1.54 -3.62", "Rh 1.35 -0.78 -3.62", "Rh 2.72 -1.57 -1.46", "Rh 0.01 3.13 -1.46", "Rh -2.70 -1.57 -1.46"]}, "run_times": ["the ground state of a slab in VASP, in PBEsol and then RPBE and then r²SCAN (66 atoms): 1,485 s on 16 vCPUs (AMD EPYC).", "a core hole of a slab in VASP, in PBEsol and then RPBE and then r²SCAN, 2 runs (66 atoms): 1,305 to 1,902 s each on 16 vCPUs (AMD EPYC)."]}